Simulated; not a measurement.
{"formula": "Co3Pd4", "space_group": "C2/m", "property": "Bader charges", "method": {"name": "r²SCAN, with Bader's analysis of the density", "program": "our DFT code", "known_error": "In our tests on over 100 crystals, our DFT code's and VASP's mean charges of an element differed by 0.01 e in the median, and by about 0.3 e at most, in perchlorates, where our DFT code's match a calculation with all the electrons."}, "notes": ["Sites are numbered by element in the order of the structure's list, and are given only where an element's atoms differ by 0.05 e or more.", "A Bader charge is not an oxidation state: in a salt it's usually smaller, and in an alloy it also counts how the atoms share the space.", "Our own script averages the atoms' charges, and gives any maximum of the density on a bond between two like atoms of a non-metal or metalloid to those atoms.", "Electrons between the atoms, as in an electride, count as an atom's unless the density has a maximum there.", "The remaining notes are on the crystal's structure and ground state.", "r²SCAN puts the magnetic metals Cr, Fe and Co too low in energy beside many of their compounds, so one that has been made can seem unstable, most of all where that element is among its competing phases.", "r²SCAN can give a metal moments that are too large, or that the real one lacks, and can choose the wrong order."], "values": {"mean_charges_e": {"Co": 0.43, "Pd": -0.32}, "charges_of_unlike_sites_e": {"Co1": 0.48, "Co2": 0.4}, "mean_basin_volumes_Å3": {"Co": 11.1, "Pd": 15.3}}, "structure": {"cell": {"a": 8.381, "b": 3.75, "c": 6.113, "beta": 100.03}, "sites": [["Co", "2a", 0, 0, 0], ["Co", "4i", 0.1498, 0, 0.4314], ["Pd", "4i", 0.2917, 0, 0.853], ["Pd", "4i", 0.4291, 0, 0.292]], "relaxed_in": "r²SCAN", "starting_structure": "a calculated one from the Alexandria database"}, "ground_state": {"method": "r²SCAN", "program": "our DFT code", "energy_above_hull_meV_per_atom": 56, "magnetic_order": "ferromagnetic"}, "run_times": {"this_property": ["Our DFT code, r²SCAN single point with Bader charges (7 atoms, 960 k-points, spin-polarised): 86 s on 16 vCPUs (AMD EPYC)."]}}